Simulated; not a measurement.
{"formula": "Sr3Pt2Ga4", "space_group": "C2/m", "property": "orbital make-up of the electronic states", "method": {"name": "r²SCAN, with Löwdin's projections of the states", "program": "our DFT code", "known_error": "In our tests on 61 crystals, our DFT code and VASP agreed within 0.05 eV on a centre and 1 point on a share nine times in ten, but another choice of orbitals often changes a share by 10 to 60% of itself, and typically moves a centre by 0.1 eV, or by 0.3 for an early metal's d and 0.7 for a metal's p."}, "notes": ["Our DFT code projects the states on free atoms' orbitals, made orthogonal by Löwdin's method, and our own script averages over energy, so counts and shares are approximate.", "A shell's centre is the mean energy of the middle 80% of its filled states, over all its element's atoms, and its marks are the means around their 10% and 90% points. Its count includes its share of the bonds, so a formally empty shell has one too.", "Energies are from the Fermi level, and states are counted down to −12 eV, or −17 for Ga 4s and Ga 4p. A shell may have gaps between its marks, so its centre is a mean and needn't be a level. Weight in a distant band can pull a mark far out, and the centre too.", "Densities of states are of both spins, and are converged to about 5%, except beside narrow peaks and in dips. Those at the Fermi level are averaged over about 0.1 eV, so beside a steep edge they take in its tail.", "The rest of the states lies in shells that aren't named, such as most elements' outer s, or in no orbital, as between the atoms. Most metals' empty p shells aren't projected on, so their neighbours' counts and shares take in part of that weight.", "The empty d shell of Sr is projected on for the shares, and not for the counts.", "The d shell of Sr is wide enough to take in part of the neighbours' states, so its weight at the Fermi level can be too high.", "These states are calculated without spin–orbit coupling, which would split Pt 5d."], "values": {"filled_shells": {"Pt 5d": {"electrons_per_atom": 9.2, "centre_eV": -3.11, "lower_mark_eV": -4.1, "upper_mark_eV": -2.1}, "Ga 4s": {"electrons_per_atom": 1.3, "centre_eV": -6.34, "lower_mark_eV": -8.2, "upper_mark_eV": -1.7}, "Ga 4p": {"electrons_per_atom": 2.5, "centre_eV": -2.28, "lower_mark_eV": -5.6, "upper_mark_eV": -0.3}}, "states_at_the_fermi_level_per_eV_per_atom": 0.6, "mean_states_per_eV_per_atom_in_ranges_from_the_fermi_level": {"−1.5 to 0 eV": 0.5, "−0.3 to 0 eV": 0.57, "0 to 0.3 eV": 0.55, "0 to 1.5 eV": 0.52}, "shares_at_the_fermi_level_percent": {"Ga 4p": 56, "Sr 4d": 22, "Pt 5d": 11, "Ga 4s": 3, "the rest": 7}, "states_at_the_fermi_level_per_eV_per_atom_of_its_element": {"Sr 4d": 0.4, "Pt 5d": 0.29, "Ga 4s": 0.044, "Ga 4p": 0.75}}, "structure": {"cell": {"a": 11.84, "b": 4.309, "c": 8.829, "beta": 100.39}, "sites": [["Sr", "2a", 0, 0, 0], ["Sr", "4i", 0.3293, 0, 0.3391], ["Pt", "4i", 0.3872, 0, 0.7235], ["Ga", "4i", 0.0529, 0, 0.3804], ["Ga", "4i", 0.2755, 0, 0.9397]], "relaxed_in": "r²SCAN", "starting_structure": "a calculated one from the Alexandria database"}, "ground_state": {"method": "r²SCAN", "program": "our DFT code", "energy_above_hull_meV_per_atom": 44, "magnetic_order": "none"}, "notes_on_the_results": {"notes": ["Within 1.5 eV of the Fermi level the density of states, per eV and atom and averaged over about 0.1 eV, is highest (0.65) at +0.50 eV. Within 1.5 eV of the Fermi level it is lowest (0.32) at the lower end of that range.", "The remaining notes are on the crystal's structure and ground state.", "Another structure of this formula, one from Alexandria in space group C2/m too but with its atoms arranged differently, lies 6 meV per atom below the crystal."]}, "run_times": {"this_property": ["Our DFT code, r²SCAN single point with density of states, 2 runs (9 atoms, 324 k-points, 2,048-point k-mesh for the density of states): 33 to 63 s each on 16 vCPUs.", "Of these, the runs added for the analysis of the shells (methods run: r²SCAN) used 8.8 vCPU-minutes.", "Of these, the runs added for the analysis of the Fermi level (methods run: r²SCAN) used 17 vCPU-minutes.", "A calculation may also rest on runs that weren't added for it."]}}